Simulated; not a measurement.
{"formula": "Sc4In", "space_group": "I4/mmm", "property": "plasma frequency and Fermi velocity", "method": {"name": "r²SCAN", "program": "The DFT code and BoltzTraP2 26.3.1", "known_error": "In our tests on 28 metals, its plasma frequencies missed the measured ones by 13% in the median and were mostly too high, most of all in the magnets Fe and FeSn, at 1.7 and 2.6 times the measured."}, "notes": ["BoltzTraP2 interpolated the bands from 220 irreducible k-points. The sums over the Fermi surface are at 300 K, without spin–orbit coupling. The plasma frequency is Drude's, unscreened. All electrons are taken to have one mean free path λ, which isn't calculated. Correlations that make electrons heavier are left out.", "These are the figures of the magnetic order that is given, and can change much with that order.", "The remaining notes are on the crystal's structure and ground state.", "r²SCAN can give a metal moments that are too large, or that the real one lacks, and can choose the wrong order."], "values": {"plasma_frequency_eV": 2.54, "rms_fermi_velocity_1e5_m_per_s": 3.32, "resistivity_times_mean_free_path_1e-16_ohm_m2": 27.1, "lowest_plasma_frequency_eV": 1.11, "highest_plasma_frequency_eV": 3.01, "resistivity_times_mean_free_path_along_best_axis_1e-16_ohm_m2": 19.8, "resistivity_times_mean_free_path_along_worst_axis_1e-16_ohm_m2": 103}, "structure": {"cell": {"a": 3.36, "c": 21.488}, "sites": [["Sc", "4e", 0, 0, 0.1957], ["Sc", "4e", 0, 0, 0.4079], ["In", "2a", 0, 0, 0]], "relaxed_in": "r²SCAN", "starting_structure": "a calculated one from the Alexandria database"}, "ground_state": {"method": "r²SCAN", "program": "dft", "energy_above_hull_meV_per_atom": 97, "magnetic_order": "antiferromagnetic"}, "notes_on_the_results": {"notes": ["The plasma frequency is 3.01 eV in the ab plane and 1.11 along c, with a root mean square of 2.54. On their own k-mesh, these sums have 0.55 states per eV and atom at the Fermi level.", "The resistivity times λ is 19.8 × 10⁻¹⁶ Ω m² in the ab plane and 103 along c, with a harmonic mean of 27.1."]}, "run_times": {"this_property": ["r²SCAN single point with band energies, 5 runs (10 atoms, 512 k-points, spin-polarised): from 35 s (bands at 102 k-points) to 67 s (bands at 320 k-points) on 16 vCPUs (Intel Xeon), summing to 3.9 min.", "BoltzTraP2, band interpolation and Boltzmann transport, 3 runs (10 atoms): from 4 s (16 bands, 56 irreducible k-points) to 5 s (18 bands, 220 irreducible k-points) on 4 vCPUs (AMD EPYC), summing to 14 s.", "Together these used 64 vCPU-minutes."]}}